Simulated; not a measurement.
{"formula": "Ba2WMoO8", "space_group": "I-4", "property": "spin–orbit splittings at the band edges", "method": {"name": "r²SCAN with spin–orbit coupling", "program": "dft", "known_error": "In our tests on 11 semiconductors with no atom heavier than tellurium, r²SCAN's split-off energies were typically 5% under the measured ones (in Carrier and Wei, arXiv:cond-mat/0403409), while its gaps are usually too narrow, and its spin splittings have had only one test against measurement (Sakano et al., arXiv:1205.3005)."}, "notes": ["The bands, and so the gap, were made self-consistent with spin–orbit coupling, with no atom moved.", "Coordinates of k are in the reciprocal axes of the conventional cell.", "The remaining notes are on the crystal's structure and ground state.", "In a wide-gap oxide of Ti, V, Nb, Ta, Mo or W, the gap in r²SCAN is typically 0 to 15% below the measured edge of absorption, by our tests."], "structure": {"cell": {"a": 5.63, "c": 12.722}, "sites": [["Ba", "2a", 0, 0, 0], ["Ba", "2c", 0, 0.5, 0.25], ["W", "2b", 0, 0, 0.5], ["Mo", "2d", 0, 0.5, 0.75], ["O", "8g", 0.1229, 0.2697, 0.8279], ["O", "8g", 0.1229, 0.7676, 0.4218]], "relaxed_in": "r²SCAN", "starting_structure": "a guess, made by putting other elements into another crystal's structure, and relaxing or resizing it with learned potentials"}, "values": {"r²SCAN_gap_without_the_coupling_eV": 4.62, "r²SCAN_gap_with_the_coupling_eV": 4.6, "valence_top_at": "Γ", "conduction_bottom_at": "zone-boundary point k = (0, 0, 1)", "valence_spin_splitting_meV": 0, "valence_spin_splitting_coefficient_α_eV_Å": "under 0.05", "conduction_spin_splitting_meV": 0, "conduction_spin_splitting_coefficient_α_eV_Å": "under 0.05"}, "ground_state": {"method": "r²SCAN", "program": "dft", "energy_above_hull_meV_per_atom": 0, "magnetic_order": "none"}, "notes_on_the_results": {"notes": ["Without the coupling, neither edge is a threefold level that lies clear of the other bands, so no split-off energy is given.", "Spins at the valence edge: the band's two branches lie within 1 meV of each other. Near Γ they have no splitting that is linear in k, or one with a coefficient under 0.05 eV Å.", "Spins at the conduction edge: the band's two branches lie within 1 meV of each other. Near the zone-boundary point k = (0, 0, 1) they have no splitting that is linear in k, or one with a coefficient under 0.05 eV Å. The fit gives about 0.008, which is too small to be resolved here."]}, "run_times": {"this_property": ["r²SCAN+SOC single point with band energies (12 atoms, 4×4×4 k-mesh, with a search for the band edges over many further k-points): 25 s on 16 vCPUs (AMD EPYC)."]}}